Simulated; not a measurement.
{"formula": "KCoNpCl6", "space_group": "P312", "property": "band gap", "method": {"name": "HSE06, without phonons or spin–orbit coupling", "program": "dft", "known_error": "We have no test on such magnets, and in our tests on four magnetic dioxides of actinides HSE06 missed the measured gap by 0.3 eV on average."}, "notes": ["Whether the gap is direct is judged in the zone of the magnetic cell, which is twice as large as the crystal's primitive cell and folds its bands.", "Excitations within a partly filled d shell can absorb light far below this gap.", "Spin–orbit coupling, which is left out, splits a partly filled f shell, and may change this gap markedly.", "The remaining notes are on the crystal's structure and ground state.", "A partly filled 5f shell has several states in r²SCAN, and a calculation can end in one that is up to 0.1 eV per atom above the lowest, with another gap and another ranking of the magnetic orders.", "The ground state's moments on neptunium are the spins alone, without the orbital moments that spin–orbit coupling brings. The real moments on neptunium, and their order, may be quite different, or they may vanish.", "r²SCAN puts the filled 5f levels of neptunium too high and the empty ones too low, so the real gap may be much wider than r²SCAN's, as it was by 1.5 to 2 eV in our tests of three dioxides.", "r²SCAN+U+rVV10 can choose the wrong magnetic order, or give one to a crystal that really has none."], "caution": "The crystal's structure or ground state is in some doubt; see the notes after the results.", "values": {"band_gap_eV": 2.71, "gap_type": "indirect, but nearly direct", "least_direct_gap_eV": 2.73, "band_gap_with_spin_orbit_eV": null, "sizes_of_the_largest_moments_within_atomic_spheres_μB": {"Np": 3.7, "Co": 2.7}}, "structure": {"cell": {"a": 6.826, "c": 6.469}, "sites": [["K", "1a", 0, 0, 0], ["Co", "1d", "1/3", "2/3", 0.5], ["Np", "1f", "2/3", "1/3", 0.5], ["Cl", "6l", 0.0316, 0.3788, 0.7198]], "relaxed_in": "r²SCAN+U+rVV10 (U = 2.3 eV on Co)", "starting_structure": "a calculated one from the Alexandria database"}, "ground_state": {"method": "r²SCAN+U+rVV10", "program": "dft", "energy_above_hull_meV_per_atom": 81, "band_gap_eV": 1.16, "band_gap_with_spin_orbit_eV": 0.59, "magnetic_order": "antiferromagnetic", "kind_of_order_is_decided_in_this_method": false}, "notes_on_the_results": {"notes": ["HSE06 with spin–orbit coupling isn't set up here for magnets. The change that the coupling makes in r²SCAN+U+rVV10 would leave a gap of 2.14 eV, but what it does to this partly filled shell there needn't hold in HSE06.", "The remaining notes are on the crystal's structure and ground state.", "The magnetic order is undecided, since the states that were compared may fill their orbitals differently.", "Relaxing the crystal in its magnetic order failed or led to another order, so its structure is not its own minimum."]}, "run_times": {"this_property": ["HSE06 single point with band energies, 2 runs (18 atoms, 18 k-points, bands at 6 k-points, spin-polarised): 4.4 to 7.6 min each on 32 vCPUs (AMD EPYC).", "PBEsol+U single point, 2 runs (18 atoms, 6 k-points, spin-polarised): 7 to 76 s each on 4 vCPUs (AMD EPYC).", "PBEsol+U search for the lowest filling of the orbitals (18 atoms, 6 k-points, spin-polarised, light settings): 39 s on 4 vCPUs (AMD EPYC).", "Together these used 6.5 vCPU-hours."]}}